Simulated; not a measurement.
{"formula": "K2CaHgBr6", "space_group": "R3", "property": "band gap", "method": {"name": "HSE06, without phonons or spin–orbit coupling, but for the values that name the coupling", "program": "dft", "known_error": "In our tests on 150 semiconductors to which it gave 1 to 4 eV, HSE06 missed the measured gap by 0.3 eV on average, and was up to about 1 eV too narrow in ionic ones."}, "notes": ["The change that spin–orbit coupling makes to the gap is from HSE06 made self-consistent with it.", "In our tests on 16 gaps under 4 eV, HSE06 with the coupling was 0.2 eV narrower than measured on average, and it can be 1 eV narrower in an ionic crystal.", "Coordinates of k are in the reciprocal axes of the conventional cell."], "structure": {"cell": {"a": 7.791, "c": 18.831}, "sites": [["K", "3a", 0, 0, 0], ["K", "3a", 0, 0, 0.4964], ["Ca", "3a", 0, 0, 0.7247], ["Hg", "3a", 0, 0, 0.2253], ["Br", "9b", 0.0769, 0.3377, 0.3007], ["Br", "9b", 0.081, 0.735, 0.8021]], "relaxed_in": "r²SCAN+rVV10", "starting_structure": "a calculated one from the Alexandria database"}, "values": {"band_gap_eV": 3.26, "gap_type": "indirect", "valence_top_at": "zone-boundary point k = (0.5, 0, 0.5)", "conduction_bottom_at": "Γ", "least_direct_gap_eV": 3.45, "least_direct_gap_at": "Γ", "band_gap_with_spin_orbit_eV": 3.19, "least_direct_gap_with_spin_orbit_eV": 3.39}, "ground_state": {"method": "r²SCAN+rVV10", "program": "dft", "energy_above_hull_meV_per_atom": 54, "band_gap_eV": 2.6, "band_gap_with_spin_orbit_eV": 2.54, "magnetic_order": "none"}, "run_times": {"this_property": ["HSE06 single point with band energies, 2 runs (10 atoms): 20 s (16 k-points, bands at 1 k-point) and 41 s (3×3×3 k-mesh, bands at 4 k-points) on 16 vCPUs (Intel Xeon).", "HSE06+SOC single point with band energies (10 atoms, 16 k-points, bands at 1 k-point): 1.8 min on 16 vCPUs (Intel Xeon).", "Together these used 46 vCPU-minutes."]}}